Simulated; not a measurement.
{"series": "A metal's adatom takes a ligand from the terrace and desorbs (the metal and its face: Mo on Mo(110); the element that it takes: Cl; its other ligands, which are O atoms: 2; the atoms of that element on the cell's terrace: 4)", "what_changes": "the atoms of that element that it already has", "about": "These values are gathered from the members' own records, and the series may have further members that aren't given here. A pair of members is compared in the methods that have both. The methods disagree on it if two put it in opposite orders, each by more than any stated margin, and it's otherwise too close to tell if one is within that margin. Signs are counted likewise. A percentage is null where the mean size is within the margin. Agreement between methods doesn't show that they're right.", "quantities": [{"quantity": "the barrier to the ligand's uptake, from the lowest earlier minimum, in eV", "methods_and_checks": ["Plane-wave PAW DFT on slabs in the DFT code, with no zero-point terms. A learned potential proposed the structures, r²SCAN+rVV10 converged them, and any other method is a single point on those. This sort of step hasn't been checked against measurements. In a related check of 14 measured bonds of H, O, Cl and I atoms to metals, r²SCAN+rVV10 overbound by a mean 12% (28% in the four with a halogen), where RPBE erred by 5%. RPBE has no dispersion term, so can put a state that dispersion binds, as it does a large adsorbed molecule, far too high. The methods' agreement is therefore also counted without it. Each member's path starts from just one arrangement. So a difference of several tenths of an eV, or as much as a barrier itself, may only reflect the side from which the ligand comes, or a missed path."], "members": [{"member": "0", "note": "Its own record lists a doubt. One of its adsorbed product's ligands still sits in a hollow of the terrace. The barrier counts from before a move of 1.5 Å to the path's start, whose own saddle wasn't located. Its path ends 0.27 eV above the lowest adsorbed product found. ", "r²SCAN+rVV10": 0.6, "rev-vdW-DF2": 0.58, "RPBE": 0.32}, {"member": "1", "note": "One of its adsorbed product's ligands still sits in a hollow of the terrace. Its path ends 0.21 eV above the lowest adsorbed product found.", "r²SCAN+rVV10": 0.66, "rev-vdW-DF2": 0.55, "RPBE": 0.58}], "agreement": {"margin": 0.03, "all methods but RPBE": {"on_each_member's_sign": {"agree": 2, "disagree": 0}, "on_each_pair's_order": {"agree": 0, "disagree": 0, "too_close_to_tell": 1}}, "all methods": {"on_each_member's_sign": {"agree": 2, "disagree": 0}, "on_each_pair's_order": {"agree": 0, "disagree": 0, "too_close_to_tell": 1}}, "rev-vdW-DF2 against r²SCAN+rVV10": {"on_each_member's_sign": {"agree": 2, "disagree": 0}, "on_each_pair's_order": {"agree": 0, "disagree": 0, "too_close_to_tell": 1}, "mean_difference": -0.065, "mean_absolute_difference_as_percent_of_the_mean_size": 10.3, "mean_absolute_difference_in_changes_between_members_as_percent_of_their_mean_size": 150.0}, "RPBE against r²SCAN+rVV10": {"on_each_member's_sign": {"agree": 2, "disagree": 0}, "on_each_pair's_order": {"agree": 1, "disagree": 0}, "mean_difference": -0.18, "mean_absolute_difference_as_percent_of_the_mean_size": 28.6, "mean_absolute_difference_in_changes_between_members_as_percent_of_their_mean_size": 333.3}}}, {"quantity": "the reaction energy of the ligand's uptake, to the lowest adsorbed product found, in eV", "methods_and_checks": ["Plane-wave PAW DFT on slabs in the DFT code, with no zero-point terms. A learned potential proposed the structures, r²SCAN+rVV10 converged them, and any other method is a single point on those. This sort of step hasn't been checked against measurements. In a related check of 14 measured bonds of H, O, Cl and I atoms to metals, r²SCAN+rVV10 overbound by a mean 12% (28% in the four with a halogen), where RPBE erred by 5%. RPBE has no dispersion term, so can put a state that dispersion binds, as it does a large adsorbed molecule, far too high. The methods' agreement is therefore also counted without it."], "members": [{"member": "0", "note": "Its own record lists a doubt. One of its adsorbed product's ligands still sits in a hollow of the terrace.", "r²SCAN+rVV10": 0.17, "rev-vdW-DF2": 0.16, "RPBE": 0.02}, {"member": "1", "note": "One of its adsorbed product's ligands still sits in a hollow of the terrace.", "r²SCAN+rVV10": 0.44, "rev-vdW-DF2": 0.36, "RPBE": 0.42}], "agreement": {"margin": 0.03, "all methods but RPBE": {"on_each_member's_sign": {"agree": 2, "disagree": 0}, "on_each_pair's_order": {"agree": 1, "disagree": 0}}, "all methods": {"on_each_member's_sign": {"agree": 1, "disagree": 0, "too_close_to_tell": 1}, "on_each_pair's_order": {"agree": 1, "disagree": 0}}, "rev-vdW-DF2 against r²SCAN+rVV10": {"on_each_member's_sign": {"agree": 2, "disagree": 0}, "on_each_pair's_order": {"agree": 1, "disagree": 0}, "mean_difference": -0.045, "mean_absolute_difference_as_percent_of_the_mean_size": 14.8, "mean_absolute_difference_in_changes_between_members_as_percent_of_their_mean_size": 25.9}, "RPBE against r²SCAN+rVV10": {"on_each_member's_sign": {"agree": 1, "disagree": 0, "too_close_to_tell": 1}, "on_each_pair's_order": {"agree": 1, "disagree": 0}, "mean_difference": -0.085, "mean_absolute_difference_as_percent_of_the_mean_size": 27.9, "mean_absolute_difference_in_changes_between_members_as_percent_of_their_mean_size": 48.1}}}, {"quantity": "the desorption energy of the lowest adsorbed product found, in eV", "methods_and_checks": ["Plane-wave PAW DFT on slabs in the DFT code, with no zero-point terms. A learned potential proposed the structures, r²SCAN+rVV10 converged them, and any other method is a single point on those. This sort of step hasn't been checked against measurements. In a related check of 14 measured bonds of H, O, Cl and I atoms to metals, r²SCAN+rVV10 overbound by a mean 12% (28% in the four with a halogen), where RPBE erred by 5%. RPBE has no dispersion term, so can put a state that dispersion binds, as it does a large adsorbed molecule, far too high. The methods' agreement is therefore also counted without it."], "members": [{"member": "0", "note": "Its own record lists a doubt. One of its adsorbed product's ligands still sits in a hollow of the terrace.", "r²SCAN+rVV10": 6.06, "rev-vdW-DF2": 5.55, "RPBE": 3.67}, {"member": "1", "note": "One of its adsorbed product's ligands still sits in a hollow of the terrace.", "r²SCAN+rVV10": 5.57, "rev-vdW-DF2": 4.93, "RPBE": 2.66}], "agreement": {"margin": 0.03, "all methods but RPBE": {"on_each_member's_sign": {"agree": 2, "disagree": 0}, "on_each_pair's_order": {"agree": 1, "disagree": 0}}, "all methods": {"on_each_member's_sign": {"agree": 2, "disagree": 0}, "on_each_pair's_order": {"agree": 1, "disagree": 0}}, "rev-vdW-DF2 against r²SCAN+rVV10": {"on_each_member's_sign": {"agree": 2, "disagree": 0}, "on_each_pair's_order": {"agree": 1, "disagree": 0}, "mean_difference": -0.575, "mean_absolute_difference_as_percent_of_the_mean_size": 9.9, "mean_absolute_difference_in_changes_between_members_as_percent_of_their_mean_size": 26.5}, "RPBE against r²SCAN+rVV10": {"on_each_member's_sign": {"agree": 2, "disagree": 0}, "on_each_pair's_order": {"agree": 1, "disagree": 0}, "mean_difference": -2.65, "mean_absolute_difference_as_percent_of_the_mean_size": 45.6, "mean_absolute_difference_in_changes_between_members_as_percent_of_their_mean_size": 106.1}}}, {"quantity": "the reaction energy, to the product in the gas, in eV", "methods_and_checks": ["Plane-wave PAW DFT on slabs in the DFT code, with no zero-point terms. A learned potential proposed the structures, r²SCAN+rVV10 converged them, and any other method is a single point on those. This sort of step hasn't been checked against measurements. In a related check of 14 measured bonds of H, O, Cl and I atoms to metals, r²SCAN+rVV10 overbound by a mean 12% (28% in the four with a halogen), where RPBE erred by 5%. RPBE has no dispersion term, so can put a state that dispersion binds, as it does a large adsorbed molecule, far too high. The methods' agreement is therefore also counted without it."], "members": [{"member": "0", "note": "Its own record lists a doubt. One of its adsorbed product's ligands still sits in a hollow of the terrace.", "r²SCAN+rVV10": 6.22, "rev-vdW-DF2": 5.71, "RPBE": 3.69}, {"member": "1", "note": "One of its adsorbed product's ligands still sits in a hollow of the terrace.", "r²SCAN+rVV10": 6.01, "rev-vdW-DF2": 5.3, "RPBE": 3.08}], "agreement": {"margin": 0.03, "all methods but RPBE": {"on_each_member's_sign": {"agree": 2, "disagree": 0}, "on_each_pair's_order": {"agree": 1, "disagree": 0}}, "all methods": {"on_each_member's_sign": {"agree": 2, "disagree": 0}, "on_each_pair's_order": {"agree": 1, "disagree": 0}}, "rev-vdW-DF2 against r²SCAN+rVV10": {"on_each_member's_sign": {"agree": 2, "disagree": 0}, "on_each_pair's_order": {"agree": 1, "disagree": 0}, "mean_difference": -0.61, "mean_absolute_difference_as_percent_of_the_mean_size": 10.0, "mean_absolute_difference_in_changes_between_members_as_percent_of_their_mean_size": 95.2}, "RPBE against r²SCAN+rVV10": {"on_each_member's_sign": {"agree": 2, "disagree": 0}, "on_each_pair's_order": {"agree": 1, "disagree": 0}, "mean_difference": -2.73, "mean_absolute_difference_as_percent_of_the_mean_size": 44.6, "mean_absolute_difference_in_changes_between_members_as_percent_of_their_mean_size": 190.5}}}]}